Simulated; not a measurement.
{"formula": "CaMnOS", "space_group": "P6_3mc", "property": "altermagnetism and spin splitting", "method": {"name": "r²SCAN", "program": "dft", "known_error": "Its classing of a given order agreed with a second analysis for all 137 antiferromagnets in our tests, so it is as sure as the calculated order and structure."}, "notes": ["These values belong to the calculated collinear order, which may well not be the real one, and another order would have others.", "The remaining notes are on the crystal's structure and ground state.", "r²SCAN can choose the wrong magnetic order, or give one to a crystal that really has none."], "caution": "The crystal's structure or ground state is in some doubt; see the notes after the results.", "structure": {"cell": {"a": 3.767, "c": 11.571}, "sites": [["Ca", "2b", "1/3", "2/3", 0], ["Mn", "2a", 0, 0, 0.2322], ["O", "2a", 0, 0, 0.0656], ["S", "2b", "1/3", "2/3", 0.3215]], "relaxed_in": "r²SCAN", "starting_structure": "a calculated one from the Open Quantum Materials Database"}, "values": {"is_altermagnet": false, "largest_spin_moment_within_a_sphere_μB": 3.67, "best_other_order_less_best_altermagnet_meV_per_magnetic_atom": -114}, "ground_state": {"method": "r²SCAN", "program": "dft", "energy_above_hull_meV_per_atom": 0, "magnetic_order": "antiferromagnetic"}, "notes_on_the_results": {"notes": ["In the calculated order, spins are opposed in 2/3 of the Mn–Mn pairs at 3.77 Å. The real crystal's pattern can be another.", "It isn't an altermagnet, since a translation takes one spin's atoms to the other's, which makes the two spins' bands the same at every k-point. Of the orders that were searched, the best altermagnet lies 114 meV per Mn higher. That compares the best order of each sort on the structure and k-points of the search's rougher runs, and so leaves out what each gains by relaxing.", "The remaining notes are on the crystal's structure and ground state.", "A non-collinear magnetic order, of which none was calculated, is likely to be lower.", "In its magnetic order, a distortion shifts atoms by up to 0.03 Å, which is averaged out in the structure that is given.", "Without a U, the gap in r²SCAN of a compound with moments on an open d shell can be several times too narrow."]}}